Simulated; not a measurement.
{"formula": "RbAgGeF6", "space_group": "P312", "property": "relaxed structure and formation energy", "method": {"name": "r²SCAN", "program": "dft", "known_error": "On oxides and halides in our tests, it missed measured formation enthalpies by 0.07 eV per atom and volumes by 1% on average. Its competing phases and elements may have used any of our builds. Put on one zero, their energies agreed within 0.13 meV per atom in nine of ten, but about one magnetic run in fifty ended in another state."}, "notes": ["A learned potential took the relaxation's first steps, and DFT finished it. No distortion of lower symmetry was looked for, except any that an order of spins or orbitals brings, so the crystal may be unstable against one.", "The hull is built from a list of measured and predicted phases of these elements, in the same method. Most of those were relaxed by a learned potential and then loosely by DFT, which in a few left the potential's cell as it was.", "In our tests the cohesive energies of 22 transition metals missed by 0.4 eV per atom on average, and a compound carries its elements' errors in proportion.", "The formation energy is relative to bcc Rb, fcc Ag, diamond Ge and F₂ molecules.", "Our list of phases has no other structure of this formula, so none was compared.", "r²SCAN puts Cu's and Ag's filled d levels too high, so such a compound's gap is typically 1 to 2 eV too narrow, and can close."], "structure": {"cell": {"a": 5.867, "c": 5.489}, "sites": [["Rb", "1a", 0, 0, 0], ["Ag", "1d", "1/3", "2/3", 0.5], ["Ge", "1f", "2/3", "1/3", 0.5], ["F", "6l", 0.4164, 0.0792, 0.689]], "relaxed_in": "r²SCAN", "before_relaxation": {"source": "a calculated one from the Alexandria database", "space_group": "P312", "cell": {"a": 5.979, "c": 5.517}, "sites": [["Rb", "1a", 0, 0, 0], ["Ag", "1d", "1/3", "2/3", 0.5], ["Ge", "1f", "2/3", "1/3", 0.5], ["F", "6l", 0.4169, 0.0791, 0.6912]]}}, "values": {"formation_energy_eV_per_atom": -2.505, "energy_above_hull_meV_per_atom": 23, "cohesive_energy_eV_per_atom": 3.92, "band_gap_eV": 3.48, "gap_is_direct": true, "least_direct_gap_eV": 3.48, "density_g_per_cm3": 3.86, "volume_Å3_per_atom": 18.18, "magnetic_order": "none", "dimensions_of_bonding": 3, "is_polar": false, "nearest_neighbours_Å": {"Ge–F": 1.81, "Ag–F": 2.45, "Rb–F": 2.82}, "neighbours": {"Rb": "6 F at 2.82 Å [RbF₆ octahedron, angles 83 to 105°]", "Ag": "6 F at 2.45 Å", "Ge": "6 F at 1.81 Å [GeF₆ octahedron]", "F": "1 Ge at 1.81 Å, 1 Ag at 2.45 Å (Ge–F–Ag 104°) and 1 Rb at 2.82 Å"}, "shortest_distances_of_other_pairs_Å": {"Ag–Ge": 3.39}, "lowest_mixture_of_other_formulas": [{"formula": "Ag2GeF6", "space_group": "P2_1/c", "share_of_atoms": 0.5, "formation_energy_eV_per_atom": -2.054, "structure_is_from": "Alexandria"}, {"formula": "Rb2GeF6", "space_group": "P-3m1", "share_of_atoms": 0.5, "formation_energy_eV_per_atom": -3.003, "structure_is_from": "the Materials Project"}], "energy_above_that_mixture_meV_per_atom": 23}, "notes_on_the_results": {"notes": ["Through its 6 F, Ag shares edges with 3 Ge. Through its 6 F, Ge shares edges with 3 Ag. That count leaves out Rb.", "The relaxed crystal is itself among the listed phases, one from Alexandria.", "No moments survive from a start with parallel spins.", "The band gap is direct, at Γ. The valence bands are as high at A, to within 0.01 eV."]}, "run_times": {"relaxation_and_ground_state": ["The learned potential PET-MAD, first guess at the structure, which DFT may not use (9 atoms): 16 s on 4 vCPUs (AMD EPYC).", "r²SCAN single point, 2 runs (9 atoms): 11 s (7×7×7 k-mesh) and 19 s (80 k-points, spin-polarised) on 4 vCPUs (Intel Xeon).", "r²SCAN relaxation (9 atoms, 80 k-points, 5 steps): 19 s on 4 vCPUs (Intel Xeon Platinum 8259CL).", "r²SCAN single point with band energies, 2 runs (9 atoms, 80 k-points): 9 s (bands at 9 k-points) and 12 s (bands at 67 k-points) on 4 vCPUs (AMD EPYC).", "Together these used 5.7 vCPU-minutes."]}}